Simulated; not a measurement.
{"formula": "La5Ga3", "space_group": "P4/ncc", "property": "magnetic moments under pressure", "method": {"name": "r²SCAN, from cells of slightly less and more volume with the shape and atoms relaxed, at 0 K", "program": "dft", "known_error": "In our tests of r²SCAN on three strongly magnetic metals, the net moment's fall with pressure was within 12% of the measured one in two of them, but three times too small in YFe₂, and in 29 crystals whose d ln m/d ln V was 1 or more, another meta-GGA found no magnetic order in half, and typically differed by a factor of two in the rest."}, "caution": "The crystal's structure or ground state is in some doubt; see the notes after the results.", "values": {"log_moment_slope_with_log_volume": 1.15, "hydrostatic_bulk_modulus_GPa": 41.5}, "structure": {"origin_choice": 2, "cell": {"a": 8.071, "c": 14.77}, "sites": [["La", "4c", 0.25, 0.25, 0.2132], ["La", "16g", 0.0631, 0.5884, 0.103], ["Ga", "4c", 0.25, 0.25, 0.0028], ["Ga", "8f", 0.1338, 0.8662, 0.25]], "relaxed_in": "r²SCAN", "starting_structure": "a measured one from the Crystallography Open Database"}, "ground_state": {"method": "r²SCAN", "program": "dft", "energy_above_hull_meV_per_atom": 0, "magnetic_order": "ferromagnetic", "kind_of_order_is_decided_in_this_method": false}, "notes_on_the_results": {"notes": ["With 2% less and more volume (steps of 0.02 in ln V), and the shape and atoms relaxed, in the same magnetic order, the pressure changes by +0.85 and −0.81 GPa, which is a bulk modulus of 41.5 GPa. Each 1% of volume changes a by 0.20% and c by 0.59%.", "The integral of the spin density's size, which is 0.19 μB per atom, changes by −2.38% when squeezed and by +2.21% when stretched, so d ln m/d ln V is 1.15. The net moment changes by −0.042 and +0.043 μB per formula unit.", "The remaining notes are on the crystal's structure and ground state.", "Learned potentials relaxed some other structures of this formula and put them higher, and DFT didn't calculate them, so one may still be lower.", "The magnetic order is undecided, since a rougher run with opposed spins, which are slight within the atomic spheres, ended near or below parallel spins and wasn't followed up. DFT often gives a metal weak moments that the real one lacks, so this one's may not be real."]}, "run_times": {"this_property": ["r²SCAN relaxation in a fixed cell, 7 runs (32 atoms, 100 k-points, spin-polarised): from 2.0 min (2 steps) to 4.2 min (3 steps) on 16 vCPUs (AMD EPYC), summing to 20 min."]}}